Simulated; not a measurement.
{"formula": "SrRuO3", "space_group": "Pnma", "property": "dilute substitutional solute", "of": {"solute": "Si"}, "method": {"name": "r²SCAN supercell, relaxed in a fixed cell and corrected for its strain", "program": "dft", "known_error": "In pure non-magnetic metals, plain r²SCAN missed 22 measured heats of solution by 0.13 eV on average and up to 0.5, 32 changes of volume by 0.6 Å³ and up to 3.8, with transition metals' the worst, and 18 bindings with a vacancy by 0.07 eV and up to 0.2, and all three heats at saturation were 0.3 to 0.7 eV too high; no compound was checked; no magnet was checked in this functional."}, "notes": ["One atom of Si took the place of one of Ru or Sr or O in a ferromagnetic supercell of 80 atoms that repeats every 11.1 Å, and the atoms were relaxed in the fixed cell. Each of four unlike sites was calculated.", "No site between the atoms was calculated. Each relaxation kept its starting symmetry, so a lower form with less would have been missed. Zero-point motion and the entropy of vibrations are left out.", "An element's sites are numbered in the order in which the structure lists them.", "The remaining notes are on the crystal's structure and ground state.", "Without a U, r²SCAN can turn an insulating oxide or halide with moments into a metal.", "r²SCAN can give a metal moments that are too large, or that the real one lacks, and can choose the wrong order."], "caution": "The crystal's structure or ground state is in some doubt; see the notes after the results.", "values": {"replaces": "Ru", "heat_of_solution_from_its_element_eV": -5.57, "chemical_potential_of_the_replaced_atom_for_that_heat_from_its_element_eV": -1.27, "heat_of_solution_at_saturation_eV": 1.83, "change_of_volume_Å3_per_solute_atom": -11.0}, "structure": {"cell": {"a": 5.544, "b": 7.846, "c": 5.579}, "sites": [["Sr", "4c", 0.0231, 0.25, 0.4966], ["Ru", "4a", 0, 0, 0], ["O", "4c", 0.4957, 0.25, 0.5564], ["O", "8d", 0.2208, 0.5294, 0.721]], "relaxed_in": "r²SCAN", "starting_structure": "a calculated one from the Materials Project"}, "ground_state": {"method": "r²SCAN", "program": "dft", "energy_above_hull_meV_per_atom": 0, "magnetic_order": "ferromagnetic"}, "notes_on_the_results": {"notes": ["Its heat of solution on Ru is −5.57 eV, counted from Si (space group Fd-3m), so dissolving it gives off heat. That is for the growth of the host that favours the solute most, with a chemical potential, counted from the element at 0 K, of −1.27 eV for Ru, in equilibrium with solid Sr₅Ru₄O₁₅ (structure by analogy). It would be −0.88 eV on Sr, 4.17 eV on O2 and 4.23 eV on O1, in the growth that favours each. So those differences aren't site preferences. In a growth in which the host is poorest in Ru, the Si prefers the site of Ru to that of Sr by 4.69 eV. In a growth in which the host is poorest in Sr, the Si prefers the site of Ru to that of Sr by 4.69 eV. In a growth in which the host is poorest in O, the Si prefers the site of Ru to that of Sr by 4.64 eV. At saturation the heat on Ru is 1.83 eV, with chemical potentials, counted from the elements at 0 K, of −7.52 eV for Si and −1.38 eV for Ru, in equilibrium with solid RuO₂ from the Materials Project and solid Sr₂SiO₄ from the Materials Project. The higher that is, the less dissolves.", "Relaxing moves the nearest atoms: 6 O by 0.15 Å inwards on average. By the cell's stress and the host's bulk modulus, each atom of Si would shrink the crystal by 11.0 Å³, or 91% of a mean atom's volume. For the fixed cell's strain, 0.05 eV has been taken off its energy there. For so large a misfit, larger cells changed the heats by up to 0.2 eV in our tests. The Si has next to no moment. It changes the crystal's net moment by −2.00 μB.", "The remaining notes are on the crystal's structure and ground state.", "The ground state leaves out spin–orbit coupling, which is strong on Ru, and can change or remove the moments, and with them the order and any gap."]}, "run_times": {"this_property": ["Choice of a supercell: 3 s on 16 vCPUs (AMD EPYC).", "r²SCAN single point (20 atoms, 576 k-points, spin-polarised): 87 s on 4 vCPUs (Intel Xeon 6975P-C).", "r²SCAN single point, 5 runs (spin-polarised): from 32 s (20 atoms, 576 k-points) to 16 min (80 atoms, 144 k-points) on 16 vCPUs (AMD EPYC), summing to 30 min.", "r²SCAN single point (80 atoms, 144 k-points, spin-polarised): 7.5 min on 32 vCPUs (AMD EPYC).", "r²SCAN relaxation in a fixed cell, 8 runs (80 atoms, 16 k-points, spin-polarised): from 85 s (4 steps) to 6.4 min (18 steps) on 16 vCPUs (AMD EPYC), summing to 20 min.", "Together these used 18 vCPU-hours.", "Its runs, timed or not, include those on the perfect crystal, but not any shared ones behind its elements' energies and its competing phases."]}}